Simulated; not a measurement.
{"formula": "ZrPd2Pt", "space_group": "Cmcm", "property": "plasma frequency and Fermi velocity", "method": {"name": "r²SCAN", "program": "The DFT code and BoltzTraP2 26.3.1", "known_error": "In our tests on 28 metals, its plasma frequencies missed the measured ones by 13% in the median and were mostly too high, most of all in the magnets Fe and FeSn, at 1.7 and 2.6 times the measured."}, "notes": ["BoltzTraP2 interpolated the bands from 682 irreducible k-points. The sums over the Fermi surface are at 300 K, without spin–orbit coupling. The plasma frequency is Drude's, unscreened. All electrons are taken to have one mean free path λ, which isn't calculated. Correlations that make electrons heavier are left out."], "structure": {"cell": {"a": 5.636, "b": 9.832, "c": 4.652}, "sites": [["Zr", "4c", 0, 0.1699, 0.25], ["Pd", "8g", 0.2471, 0.4202, 0.25], ["Pt", "4c", 0, 0.6661, 0.25]], "relaxed_in": "r²SCAN", "starting_structure": "a calculated one from the Alexandria database"}, "values": {"plasma_frequency_eV": 3.33, "rms_fermi_velocity_1e5_m_per_s": 4.95, "resistivity_times_mean_free_path_1e-16_ohm_m2": 25.5, "lowest_plasma_frequency_eV": 2.8, "highest_plasma_frequency_eV": 3.91, "resistivity_times_mean_free_path_along_best_axis_1e-16_ohm_m2": 16.3, "resistivity_times_mean_free_path_along_worst_axis_1e-16_ohm_m2": 40.7}, "ground_state": {"method": "r²SCAN", "program": "dft", "energy_above_hull_meV_per_atom": 0, "magnetic_order": "none"}, "notes_on_the_results": {"notes": ["The plasma frequency is 3.91 eV along c, 3.20 along b and 2.80 along a, with a root mean square of 3.33. On their own k-mesh, these sums have 0.28 states per eV and atom at the Fermi level.", "The resistivity times λ is 16.3 × 10⁻¹⁶ Ω m² along c, 31.4 along b and 40.7 along a, with a harmonic mean of 25.5."]}, "run_times": {"this_property": ["r²SCAN single point with band energies (8 atoms, 336 k-points, bands at 105 k-points): 27 s on 4 vCPUs (Intel Xeon).", "r²SCAN single point with band energies, 4 runs (8 atoms, 336 k-points): from 8 s to 20 s (both of those: bands at 320 k-points) on 16 vCPUs, summing to 48 s.", "BoltzTraP2, band interpolation and Boltzmann transport, 3 runs (8 atoms, 4 bands): from 6 s (105 irreducible k-points) to 8 s (682 irreducible k-points) on 4 vCPUs (AMD EPYC), summing to 20 s.", "Together these used 16 vCPU-minutes."]}}